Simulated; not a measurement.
{"formula": "EuTaO4", "space_group": "C2/c", "property": "lattice thermal conductivity", "of": {"temperature_K": 600}, "method": {"name": "the phonons' Boltzmann equation with three-phonon, four-phonon and isotope scattering but none by spins, and wave-like tunnelling between branches, on forces from r²SCAN", "program": "The DFT code, phono3py 4.13 and FourPhonon 1.3, with our own scripts for the force constants", "known_error": "In our test of r²SCAN near 300 K on 7 crystals with such strongly damped phonons, it was typically a factor of 1.4 from the measured value, and mostly too low. None of those was a metal or a magnet, or held hydrogen."}, "notes": ["The crystal is taken as perfectly ordered, and any mixing of its elements on one kind of site, as in a solid solution, would usually lower the conductivity, and greatly if their masses differ widely.", "The conductivity is a mean over directions, for the perfect lattice as it is at 0 K, whether or not that survives to this temperature.", "The force constants were fitted to the forces in 118 randomly displaced supercells, with Born charges found by perturbation theory with PBEsol+U, on the crystal as relaxed in that, with a U of 8.8 eV on Eu.", "The forces are those of the ferromagnetic state that was calculated, at 0 K. Heat that the spins carry is left out, and so is their scattering of phonons. That scattering would lower the lattice's part, above all where the spins are disordered. In our test at 300 K, MnF₂, MnO and MnTe, and NiO and Fe₂O₃ with a U, came out at 0.7 to 1.4 times their measured conductivities, but Cr₂O₃ at 3.4 times.", "The strongest bonds set the cubic forces' share, which says little of a loosely held atom.", "The carriers' medians are weighted by the heat that each mode carries, and that of the free path needn't be the product of the other two. These medians follow whichever modes still carry the heat, so more scattering can raise them.", "Branches are counted from the lowest at each wavevector.", "The phonons' mesh has 770 wavevectors, and a listed mode's share of the heat is that of all its equivalent wavevectors together. The modes nearest Γ also stand for the longer waves that the mesh misses, so their shares, and those of the lowest frequencies, depend on the mesh.", "Tunnelling between branches is in the conductivity, and is left out of the shares of the heat and of the medians.", "An element's sites are numbered in the order in which the structure lists them.", "The heat capacity and the diffusivity too are the vibrations' alone.", "Wavevectors q are in the reciprocal axes of the conventional cell. After ≡ comes the shortest equivalent one.", "The values leave out spin–orbit coupling.", "The remaining notes are on the crystal's structure and ground state.", "r²SCAN puts Eu's filled 4f levels too high, which narrows the gap of a compound of divalent Eu or closes it, and its volume can be 5% too small. It also binds trivalent Eu too weakly, by about 0.6 eV for each Eu atom beyond its usual error, in our test against measurement.", "Beside the open 4f shell of trivalent Ce, Eu or Yb, the gap in r²SCAN usually opens at the 4f levels, and was 4 to 8 times too narrow in our tests on five oxides.", "r²SCAN can choose the wrong magnetic order, or give one to a crystal that really has none."], "caution": "Some of these results are doubtful; see the notes after them.", "structure": {"cell": {"a": 7.081, "b": 11.075, "c": 5.104, "beta": 130.32}, "sites": [["Eu", "4e", 0, 0.131, 0.25], ["Ta", "4e", 0, 0.6011, 0.25], ["O", "8f", 0.1551, 0.2904, 0.6639], ["O", "8f", 0.2373, 0.4695, 0.2049]], "relaxed_in": "r²SCAN", "starting_structure": "a calculated one from the Materials Project"}, "values": {"conductivity_W_per_m_K": 3.0, "conductivity_by_axis_W_per_m_K": {"a": 3.3, "b": 2.5, "c": 3.4}, "principal_conductivities_W_per_m_K": [2.5, 3.0, 3.4], "isotopically_pure_conductivity_W_per_m_K": 3.0, "conductivity_in_100_nm_grains_W_per_m_K": 2.5, "conductivity_by_axis_within_one_100_nm_grain_W_per_m_K": {"a": 2.9, "b": 2.1, "c": 2.9}, "frequency_below_which_heat_is_carried_in_100_nm_grains_cm-1": {"50%": 81, "90%": 404}, "percent_of_heat_by_the_lowest_three_branches_in_100_nm_grains": 58, "lattice_thermal_diffusivity_mm2_per_s": 0.99, "isochoric_heat_capacity_MJ_per_m3_K": 3.02, "heat_carriers": {"median_free_path_nm": 9.0, "median_speed_km_per_s": 2.6, "median_lifetime_ps": 3.2, "percent_of_heat_capacity_that_carries_half_the_heat": 1.2}, "frequency_below_which_heat_is_carried_cm-1": {"50%": 68, "90%": 373}, "percent_of_heat_by_frequency_cm-1": {"0 to 100": 65, "100 to 200": 18, "200 to 300": 4, "300 to 400": 5, "400 to 500": 2, "500 to 600": 2, "over 600": 3}, "percent_of_heat_by_branch": {"1": 17, "2": 25, "3": 23, "4": 2, "5": 3, "6": 4, "7 to 36": 26}, "modes_that_carry_the_most_heat": [{"branch": 3, "at": "q = (0, 1/5, 0)", "equivalent_wavevectors": 2, "frequency_cm-1": 30, "speed_km_per_s": 4.9, "lifetime_ps": 26, "percent_of_heat": 2.8}, {"branch": 3, "at": "q = (0, 0, 1/11)", "equivalent_wavevectors": 2, "frequency_cm-1": 43, "speed_km_per_s": 5.4, "lifetime_ps": 16, "percent_of_heat": 2.7}, {"branch": 3, "at": "q = (1/7, 0, 0)", "equivalent_wavevectors": 2, "frequency_cm-1": 49, "speed_km_per_s": 5.4, "lifetime_ps": 14, "percent_of_heat": 2.3}, {"branch": 2, "at": "q = (1/7, 0, −1/11)", "equivalent_wavevectors": 2, "frequency_cm-1": 23, "speed_km_per_s": 3.2, "lifetime_ps": 41, "percent_of_heat": 2.2}, {"branch": 3, "at": "q = (0, 1/5, 1/11)", "equivalent_wavevectors": 4, "frequency_cm-1": 51, "speed_km_per_s": 5.0, "lifetime_ps": 7.9, "percent_of_heat": 1.8}, {"branch": 1, "at": "q = (1/7, 1/5, −1/11)", "equivalent_wavevectors": 4, "frequency_cm-1": 27, "speed_km_per_s": 2.9, "lifetime_ps": 25, "percent_of_heat": 1.8}, {"branch": 3, "at": "q = (1/7, 1/5, 0)", "equivalent_wavevectors": 4, "frequency_cm-1": 55, "speed_km_per_s": 5.0, "lifetime_ps": 7.5, "percent_of_heat": 1.7}, {"branch": 2, "at": "q = (0, 0, 1/11)", "equivalent_wavevectors": 2, "frequency_cm-1": 23, "speed_km_per_s": 3.0, "lifetime_ps": 30, "percent_of_heat": 1.6}], "heat_capacity_weighted_anharmonic_linewidth_percent_of_frequency": 4.7, "cubic_forces_at_classical_thermal_displacements_percent_of_harmonic": 21, "four_phonon_percent_of_heat_carrying_phonons_scattering": 10, "tunnelling_percent_of_conductivity": 17}, "ground_state": {"method": "r²SCAN", "program": "dft", "energy_above_hull_meV_per_atom": 0, "magnetic_order": "ferromagnetic", "kind_of_order_is_decided_in_this_method": false}, "notes_on_the_results": {"notes": ["The direction of the lowest principal value lies along b.", "The conductivity would be 9% higher without four-phonon scattering, and unchanged in the relaxation-time approximation.", "Our own correction for the longest sound waves, which phono3py's mesh samples poorly, gives 10% of the conductivity.", "The grains' walls are taken to scatter every phonon. The conductivity in grains includes 0.52 W/(m K) of tunnelling, which was calculated again with the walls' scattering added to the modes' widths. The values by axis within one grain include tunnelling.", "Tunnelling isn't calculated again for the mean values without four-phonon scattering and with one isotope of each element, but is held at 0.52 W/(m K).", "By the fitted force constants, the lowest optical mode at Γ is 107 cm⁻¹, moving the atoms mostly along b, with 59% of its kinetic energy on Ta, 31% on Eu and 10% on O; and the lowest mode of the waves that double the cell, at the zone-boundary point q = (1, 0, 0) ≡ (0, 1, 0), is 68 cm⁻¹, with 59% of its kinetic energy on Ta, 29% on Eu and 12% on O (10% on O2). A mode can be low because its atoms are heavy, so these shares needn't show which atom is held most loosely.", "At 600 K its phonons are strongly damped. Heat then also shifts their frequencies, which is left out, and can change the value by a third or more.", "A separate calculation of its harmonic spectrum, by frozen waves, found no imaginary mode at its own wavevectors.", "The remaining notes are on the crystal's structure and ground state.", "Its Eu has a moment of about 6 μB, which marks it as trivalent, or nearly so. The real trivalent ion has no moment in its ground state, since its orbital moment, which is left out here, cancels its spin. r²SCAN also puts its one empty majority-spin 4f level at or just above the Fermi level, which closes any real gap or makes it far too narrow.", "The magnetic order is undecided, since the lowest states are too close to rank with confidence.", "The gap depends on the order: in r²SCAN and on the same k-points, another state, with opposed spins and no net moment, has a gap that is 0.23 eV wider."]}, "run_times": {"this_property": ["Drawing of randomly displaced supercells: 2 s on 4 vCPUs (AMD EPYC).", "r²SCAN single point, 122 runs (spin-polarised): from 14 s (36 atoms, 12 k-points) to 68 s (60 atoms, 24 k-points) on 16 vCPUs (AMD EPYC), summing to 58 min.", "PBEsol+U single point, 4 runs (12 atoms, spin-polarised): from 8 s (36 k-points, light settings) to 12 s (60 k-points) on 4 vCPUs (AMD EPYC), summing to 41 s.", "PBEsol+U single point (12 atoms, 288 k-points, spin-polarised): 14 s on 16 vCPUs (AMD EPYC).", "PBEsol+U search for the lowest filling of the orbitals, 2 runs (12 atoms, 16 k-points, spin-polarised, light settings): 6 to 51 s each on 4 vCPUs (AMD EPYC).", "PBEsol+U relaxation (12 atoms, 60 k-points, spin-polarised, 7 steps): 29 s on 4 vCPUs (AMD EPYC).", "PBEsol+U single point with band energies, 2 runs (12 atoms, 288 k-points, spin-polarised): 12 s (bands at 20 k-points) and 15 s (bands at 110 k-points) on 16 vCPUs (AMD EPYC).", "PBEsol+U DFPT permittivity and Born charges with their ground state (12 atoms, 96 k-points, 192-point k-mesh for the field's response in a reduced basis, 320-point k-mesh for the sum of the electric susceptibility, spin-polarised): 4.0 min on 16 vCPUs (AMD EPYC).", "phono3py and FourPhonon, phonon Boltzmann transport with three-phonon scattering and randomly sampled four-phonon processes, after a fit of force constants to given forces (12 atoms, 770 three-phonon q-points): 5.6 min on 16 vCPUs (Intel Xeon).", "Together these used 18 vCPU-hours."]}}